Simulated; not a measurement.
{"material": "amorphous Al₀.₉Zr₀.₁O₁.₁₃N₀.₂₈ on GaN", "family": "amorphous insulators on GaN and silicon carbide", "design": {"channel": "GaN", "host": "Al", "guest": "Zr", "share": 0.1, "nitrogen": 0.2}, "what": "band alignment of amorphous Al₀.₉Zr₀.₁O₁.₁₃N₀.₂₈ on GaN(0001)", "method": "The line-up is the mean of 10 stacks in r²SCAN, and the insulator's edges are the median of 6 vibrating cells in dielectric-dependent PBE0. All were quenched with the learned potential PET-MAD. The channel's edges are HSE06's, with spin–orbit coupling. The code is our DFT code, but for the channel's lattice and spin–orbit shift and the permittivity, which are VASP's. The interfaces are abrupt, with no interlayer. A stack has a gap if r²SCAN gives it over 0.3 eV at its one k-point. The others are averaged in, and the barriers are unsound if they are the majority. The optical permittivity is from r²SCAN in VASP.", "check_against_measurements": {"summary": "Barriers for holes were compared with 18 photoemission values from three groups, mostly of simple oxides on GaN. A change of insulator within one group's values was 0.63 eV off, against 1.03 eV for predicting no change, but among the metal oxides alone it was hardly better than predicting no change. Barriers for electrons failed the same check (1.6 eV off, no better than no change), and oxynitrides, the interface's own dipole and the other properties are unchecked.", "properties": {"barrier for holes": {"bar": "missed, with an error in a change of 0.63 eV, where 0.5 was allowed and predicting no change gives 1.03", "least_change_taken_as_resolved": "0.65 eV"}}, "failed": {"barrier for electrons": "an error in a change of 1.63 eV, against a bar of 0.50 and 1.60 for predicting no change"}}, "known_limit": "Against 12 measured cases on GaN and SiC, ten of this method's conduction edges were within about 0.8 eV, as often high as low. MgO's was about 3 eV too low, and that of an oxide of Al and Ti 1.5 eV too high. So a change in the barrier for electrons between insulators was no better than predicting none.", "caveats": ["By our own rule, a cell is partly crystallised if its cations' strongest Bragg peak is over half a perfect crystal's. Glassy ones have 0.15 to 0.4 of it, and some lie between.", "The hybrid's gaps of these glasses can miss those of real films by about 2 eV either way. Silica's is 9.9 eV against a measured 8.9 (Afanas'ev and Stesmans, 2000), and MgO's barriers on GaN are 2.3 eV for holes and 0.1 for electrons, against a measured 1.2 and 2.8 (Supardan and colleagues, 2019)."], "against_photoemission": "This very pair wasn't compared. In the check's Al₂O₃ on GaN, the insulator's conduction edge over the channel's valence edge is 0.13 eV above the median of 3 series of measurements (whose values span 0.8 eV), and the barrier for holes is within 0.1 eV of the median of 2 series of measurements (whose values span 0.8 eV). Nitrogen moves the valence edge, and this design may miss by another amount.", "percent_of_stacks_with_a_gap": 100.0, "channel_gap_ev": 3.154, "values": {"electron_barrier_ev": 2.04, "hole_barrier_ev": 0.651, "insulator_gap_ev": 5.845}, "standard_errors_of_sampling": {"electron_barrier_ev": 0.093, "hole_barrier_ev": 0.127, "insulator_gap_ev": 0.109}, "partly_crystallised_but_counted_with_the_rest": {"stacks": "0 of 10", "cells_of_the_glass": "0 of 6"}, "definitions": "The barrier for holes is the channel's valence edge less the insulator's, and that for electrons is the insulator's conduction edge less the channel's. By our own rule, the glass's valence edge passes over one filled level for every 20 anions, which in oxides usually puts it 0.2 to 0.7 eV under the highest, and with nitrogen can put it further. Its conduction edge passes over up to as many empty levels that are spread over fewer than ten atoms.", "run_times": ["r²SCAN and HSE06 on the channel's crystal in our DFT code (4 atoms): 11 s on 16 vCPUs (Intel Xeon).", "melt, quench and vibrations of the glass with PET-MAD, 6 runs (123 atoms): 1,452 to 2,868 s each on 4 vCPUs (AMD EPYC, Intel Xeon).", "r²SCAN relaxation of the glass in our DFT code, 6 runs (123 atoms): 143 to 448 s each on 16 vCPUs (AMD EPYC, Intel Xeon).", "levels of the glass in our DFT code, once with HSE06 and twice with dielectric-dependent PBE0, 6 runs (123 atoms): 158 to 233 s each on 16 vCPUs (AMD EPYC, Intel Xeon).", "melt and quench of the insulator on the channel with PET-MAD, 10 runs (306 atoms): 778 to 1,897 s each on 16 vCPUs (AMD EPYC, Intel Xeon).", "r²SCAN relaxation of the stack in our DFT code, 10 runs (396 atoms): 290 to 830 s each on 16 vCPUs (AMD EPYC)."]}